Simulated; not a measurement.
{"formula": "Mg2NiO4", "space_group": "Imma", "property": "lattice thermal conductivity", "of": {"temperature_K": 300}, "method": {"name": "the phonons' Boltzmann equation with three-phonon, four-phonon and isotope scattering, and wave-like tunnelling between branches, on forces from r²SCAN+U", "program": "The DFT code, phono3py 4.13 and FourPhonon 1.3, with our own scripts for the force constants", "known_error": "In our test of r²SCAN near 300 K on 44 crystals that are bonded in three dimensions, it lay typically 13% above single crystals' measured values and 50% above polycrystals', and one in ten was off by a factor of 2."}, "notes": ["The crystal is taken as perfectly ordered, and any mixing of its elements on one kind of site, as in a solid solution, would usually lower the conductivity, and greatly if their masses differ widely.", "The conductivity is a mean over directions, for the perfect lattice as it is at 0 K, whether or not that survives to this temperature.", "The force constants were fitted to the forces in 100 randomly displaced supercells, with Born charges found by perturbation theory with r²SCAN+U.", "The strongest bonds set the cubic forces' share, which says little of a loosely held atom.", "The carriers' medians are weighted by the heat that each mode carries, and that of the free path needn't be the product of the other two. These medians follow whichever modes still carry the heat, so more scattering can raise them.", "Branches are counted from the lowest at each wavevector.", "The phonons' mesh has 490 wavevectors, and a listed mode's share of the heat is that of all its equivalent wavevectors together. The modes nearest Γ also stand for the longer waves that the mesh misses, so their shares, and those of the lowest frequencies, depend on the mesh.", "Tunnelling between branches is in the conductivity, and is left out of the shares of the heat and of the medians.", "The grains' walls are taken to scatter every phonon. The values by axis within one grain have the bulk crystal's tunnelling.", "An element's sites are numbered in the order in which the structure lists them.", "Wavevectors q are in the reciprocal axes of the conventional cell.", "The remaining notes are on the crystal's structure and ground state.", "In a compound of low-spin Fe, Co or Ni without moments, the gap in r²SCAN+U can be too wide as well as too narrow."], "structure": {"cell": {"a": 5.778, "b": 5.806, "c": 8.367}, "sites": [["Mg", "4a", 0, 0, 0], ["Mg", "4e", 0, 0.25, 0.6069], ["Ni", "4c", 0.25, 0.25, 0.25], ["O", "8h", 0, 0.0339, 0.2494], ["O", "8i", 0.2349, 0.25, 0.0271]], "relaxed_in": "r²SCAN+U (U = 2.4 eV on Ni)", "starting_structure": "a guess, made by putting other elements into another crystal's structure, and relaxing or resizing it with learned potentials"}, "values": {"conductivity_W_per_m_K": 31, "conductivity_by_axis_W_per_m_K": {"a": 39, "b": 27, "c": 28}, "isotopically_pure_conductivity_W_per_m_K": 32, "conductivity_in_100_nm_grains_W_per_m_K": 16, "conductivity_by_axis_within_one_100_nm_grain_W_per_m_K": {"a": 20, "b": 14, "c": 13}, "frequency_below_which_heat_is_carried_in_100_nm_grains_cm-1": {"50%": 137, "90%": 337}, "percent_of_heat_by_the_lowest_three_branches_in_100_nm_grains": 70, "lattice_thermal_diffusivity_mm2_per_s": 11, "isochoric_heat_capacity_MJ_per_m3_K": 2.9, "heat_carriers": {"median_free_path_nm": 98, "median_speed_km_per_s": 4.6, "median_lifetime_ps": 19, "percent_of_heat_capacity_that_carries_half_the_heat": 1.1}, "frequency_below_which_heat_is_carried_cm-1": {"50%": 97, "90%": 239}, "percent_of_heat_by_frequency_cm-1": {"0 to 50": 15, "50 to 100": 36, "100 to 150": 25, "150 to 200": 10, "200 to 250": 5, "250 to 300": 3, "300 to 350": 2, "over 350": 5}, "percent_of_heat_by_branch": {"1": 23, "2": 37, "3": 23, "4": 2, "5": 2, "6": 2, "7 to 42": 10}, "modes_that_carry_the_most_heat": [{"branch": 3, "at": "q = (1/7, 0, 0)", "equivalent_wavevectors": 2, "frequency_cm-1": 72, "speed_km_per_s": 8.6, "lifetime_ps": 57, "percent_of_heat": 3.0}, {"branch": 2, "at": "q = (1/7, 0, 0)", "equivalent_wavevectors": 2, "frequency_cm-1": 41, "speed_km_per_s": 5.0, "lifetime_ps": 170, "percent_of_heat": 3.0}, {"branch": 2, "at": "q = (1/7, 1/7, 1/5)", "equivalent_wavevectors": 8, "frequency_cm-1": 72, "speed_km_per_s": 5.0, "lifetime_ps": 51, "percent_of_heat": 2.8}, {"branch": 2, "at": "q = (0, 0, 1/5)", "equivalent_wavevectors": 2, "frequency_cm-1": 40, "speed_km_per_s": 4.9, "lifetime_ps": 160, "percent_of_heat": 2.8}, {"branch": 3, "at": "q = (1/7, 0, 1/5)", "equivalent_wavevectors": 4, "frequency_cm-1": 97, "speed_km_per_s": 8.2, "lifetime_ps": 29, "percent_of_heat": 2.3}, {"branch": 2, "at": "q = (1/7, 1/7, 0)", "equivalent_wavevectors": 4, "frequency_cm-1": 60, "speed_km_per_s": 5.0, "lifetime_ps": 71, "percent_of_heat": 2.2}, {"branch": 3, "at": "q = (0, 1/7, 0)", "equivalent_wavevectors": 2, "frequency_cm-1": 64, "speed_km_per_s": 7.6, "lifetime_ps": 52, "percent_of_heat": 2.2}, {"branch": 3, "at": "q = (1/7, 1/7, 1/5)", "equivalent_wavevectors": 8, "frequency_cm-1": 110, "speed_km_per_s": 7.3, "lifetime_ps": 18, "percent_of_heat": 2.1}], "heat_capacity_weighted_anharmonic_linewidth_percent_of_frequency": 0.66, "cubic_forces_at_classical_thermal_displacements_percent_of_harmonic": 14, "four_phonon_percent_of_heat_carrying_phonons_scattering": 3, "tunnelling_percent_of_conductivity": 1}, "ground_state": {"method": "r²SCAN+U", "program": "dft", "energy_above_hull_meV_per_atom": 95, "magnetic_order": "none"}, "notes_on_the_results": {"notes": ["The conductivity would be 3% higher without four-phonon scattering, and unchanged in the relaxation-time approximation.", "Our own correction for the longest sound waves, which phono3py's mesh samples poorly, gives 14% of the conductivity.", "By the fitted force constants, the lowest optical mode at Γ is 214 cm⁻¹, moving the atoms mostly along b, with 76% of its kinetic energy on Mg (58% on Mg2 and 18% on Mg1) and 24% on O (21% on O2); and the lowest mode of the waves that double the cell, at q = (0, 1/2, 1/2), is 105 cm⁻¹, with 43% of its kinetic energy on Ni, 39% on O (20% on O2 and 20% on O1) and 18% on Mg.", "A separate calculation of its harmonic spectrum, by frozen waves, found no imaginary mode at its own wavevectors."]}, "run_times": {"this_property": ["Drawing of randomly displaced supercells: 2 s on 4 vCPUs (AMD EPYC).", "r²SCAN+U single point, 92 runs: from 9 s (56 atoms, 9 k-points) to 28 s (70 atoms, 16 k-points) on 16 vCPUs (AMD EPYC), summing to 23 min.", "r²SCAN+U single point, 12 runs: from 21 s (42 atoms, 12 k-points) to 27 s (56 atoms, 2×2×2 k-mesh) on 4 vCPUs (AMD EPYC), summing to 4.7 min.", "r²SCAN+U DFPT permittivity and Born charges with their ground state (14 atoms, 180 k-points, 720-point k-mesh for the field's response in a reduced basis): 4.3 min on 16 vCPUs (AMD EPYC).", "phono3py and FourPhonon, phonon Boltzmann transport with three-phonon scattering and randomly sampled four-phonon processes, after a fit of force constants to given forces (14 atoms, 490 three-phonon q-points): 3.3 min on 16 vCPUs (AMD EPYC).", "Together these used 8.5 vCPU-hours."]}}